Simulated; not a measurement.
{"formula": "V4O5(PO4)2", "space_group": "P1", "property": "relaxed structure and formation energy", "method": {"name": "r²SCAN+U (U = 1 eV on V)", "program": "dft", "known_error": "On oxides and halides with a U in our tests, it missed measured formation enthalpies by 0.03 eV per atom and volumes by 1% on average. Its competing phases and elements may have used one too. Put on one zero, their energies agreed within 0.13 meV per atom in nine of ten, but about one magnetic run in fifty ended in another state."}, "notes": ["A learned potential took the relaxation's first steps, and DFT finished it. No distortion of lower symmetry was looked for, except any that an order of spins or orbitals brings, so the crystal may be unstable against one.", "The hull is built from a list of measured and predicted phases of these elements, in the same method. Most of those were relaxed by a learned potential and then loosely by DFT, which in a few left the potential's cell as it was.", "The energies of the metals with a U, and of O₂, F₂ and Cl₂, each have a shift that is fitted to measured formation enthalpies.", "A label such as V1 counts that element's sites, in the structure's order.", "The formation energy is relative to V's fitted energy, black P (measured enthalpies usually start from red P or else from white P, which lies higher) and O₂'s fitted energy.", "Our list of phases has no other structure of this formula, so none was compared.", "The relaxed crystal is itself among the listed phases, one from the Materials Project.", "In our tests on six oxides and oxyhalides of Ti or V with one d electron, the gap in r²SCAN with a U was 0.1 to 0.7 eV too narrow in three, but about 0.8 too wide in the three whose measured gaps are only 0.1 to 0.2 eV.", "r²SCAN+U can choose the wrong magnetic order, or give one to a crystal that really has none.", "A U can give moments to a compound with one d electron that really has none, as it does the metal SrVO₃, and VO₂, whose ions really pair."], "caution": "Some of these results are doubtful; see the notes after them.", "values": {"formation_energy_eV_per_atom": -2.478, "energy_above_hull_meV_per_atom": 0, "band_gap_eV": 1.16, "gap_is_direct": false, "least_direct_gap_eV": 1.24, "density_g_per_cm3": 3.91, "volume_Å3_per_atom": 10.59, "magnetic_order": "ferromagnetic", "kind_of_order_is_decided_in_this_method": true, "net_moment_μB_per_formula_unit": 4.0, "dimensions_of_bonding": 3, "is_polar": true, "nearest_neighbours_Å": {"P–O": 1.51, "V–O": 1.63}, "neighbours": {"V1 and V3": "6 O (1 at 1.63 and 5 at 1.92 to 2.30 Å) [VO₆ octahedron, uneven bonds, angles 73 to 110°]", "V2": "6 O (1 at 1.68 and 5 at 1.96 to 2.03 Å) [VO₆ octahedron, uneven bonds, angles 78 to 99°]", "V4": "6 O (5 at 1.67 to 2.04 and 1 at 2.34 Å) [VO₆ octahedron, uneven bonds, angles 75 to 111°]", "P1 and P2": "4 O at 1.51 to 1.58 Å", "O1 and O8": "1 P at 1.55 to 1.56 Å and 2 V (1 at 1.98 to 2.00 and 1 at 2.30 to 2.34 Å)", "O2 and O3": "2 V (1 at 1.63 and 1 at 1.96 to 2.03 Å) (168 to 170° apart)", "O4": "3 V (1 at 1.92, 1 at 1.93 and 1 at 1.96 Å)", "O5, O6 and O13": "1 P at 1.55 to 1.58 Å and 2 V at 2.02 to 2.25 Å", "O7": "2 V at 1.67 and 1.96 Å (116° apart)", "O9, O10 and O11": "1 P at 1.51 to 1.52 Å and 1 V at 1.92 to 1.96 Å (P–O–V 133 to 150°)", "O12": "2 V at 1.68 and 1.84 Å (172° apart)"}, "shortest_distances_of_other_pairs_Å": {"V–V": 3.01}, "lowest_mixture_of_other_formulas": [{"formula": "VPO4", "space_group": "Cmcm", "share_of_atoms": 0.421, "formation_energy_eV_per_atom": -2.574, "structure_is_from": "the Materials Project"}, {"formula": "V6O13", "space_group": "C2/m", "share_of_atoms": 0.333, "formation_energy_eV_per_atom": -2.405, "structure_is_from": "the Materials Project"}, {"formula": "VO(PO4)", "space_group": "P4/n", "share_of_atoms": 0.246, "formation_energy_eV_per_atom": -2.397, "structure_is_from": "the Materials Project"}], "energy_above_that_mixture_meV_per_atom": -4}, "structure": {"cell": {"a": 4.87, "b": 4.922, "c": 8.651, "alpha": 88.83, "beta": 79.67, "gamma": 80.52}, "sites": [["V", "1a", 0, 0, 0], ["V", "1a", 0.144, 0.2917, 0.3558], ["V", "1a", 0.3114, 0.4901, 0.7431], ["V", "1a", 0.4833, 0.7254, 0.4149], ["P", "1a", 0.5522, 0.5477, 0.0596], ["P", "1a", 0.8153, 0.9683, 0.6439], ["O", "1a", 0.0292, 0.9773, 0.4882], ["O", "1a", 0.0951, 0.1031, 0.158], ["O", "1a", 0.1599, 0.256, 0.846], ["O", "1a", 0.2733, 0.4635, 0.5264], ["O", "1a", 0.3633, 0.6866, 0.9426], ["O", "1a", 0.3632, 0.5603, 0.2286], ["O", "1a", 0.5022, 0.0337, 0.3329], ["O", "1a", 0.5772, 0.8039, 0.6212], ["O", "1a", 0.6454, 0.2462, 0.0142], ["O", "1a", 0.6863, 0.26, 0.696], ["O", "1a", 0.7937, 0.7004, 0.0683], ["O", "1a", 0.8259, 0.4939, 0.3701], ["O", "1a", 0.9795, 0.8167, 0.7673]], "relaxed_in": "r²SCAN+U (U = 1 eV on V)", "before_relaxation": {"source": "a calculated one from the Materials Project", "space_group": "P1", "cell": {"a": 4.879, "b": 4.893, "c": 8.65, "alpha": 88.61, "beta": 79.85, "gamma": 80.74}, "sites": [["V", "1a", 0, 0, 0], ["V", "1a", 0.1507, 0.279, 0.3535], ["V", "1a", 0.3127, 0.4931, 0.7456], ["V", "1a", 0.4947, 0.7105, 0.418], ["P", "1a", 0.5529, 0.546, 0.0617], ["P", "1a", 0.812, 0.9696, 0.6474], ["O", "1a", 0.0195, 0.9786, 0.4915], ["O", "1a", 0.0934, 0.1036, 0.1621], ["O", "1a", 0.1582, 0.2539, 0.8503], ["O", "1a", 0.2774, 0.4618, 0.5289], ["O", "1a", 0.363, 0.6869, 0.9458], ["O", "1a", 0.3671, 0.5563, 0.2306], ["O", "1a", 0.5028, 0.0288, 0.3367], ["O", "1a", 0.5729, 0.8037, 0.6254], ["O", "1a", 0.6443, 0.2435, 0.0171], ["O", "1a", 0.6837, 0.2604, 0.701], ["O", "1a", 0.7947, 0.6981, 0.0698], ["O", "1a", 0.8285, 0.4982, 0.3727], ["O", "1a", 0.9765, 0.8163, 0.77]]}}, "notes_on_the_results": {"notes": ["Through its 6 O, each V shares edges with 1 to 3 V, and corners with 1 to 3 V (V–O–V 152 to 172°) and 2 to 4 P. Through its 4 O, P1 shares corners with 6 V. Through its 4 O, P2 shares corners with 7 V.", "The gap depends on the magnetic order: on the k-points of the final runs in r²SCAN+U, an order with opposed spins at +2.3 meV per V has a gap about 0.3 eV wider than the given order's.", "Occupations of the d shells' natural orbitals, out of 1 for each spin, with U = 1 eV on V: V1, majority 0.96, 0.34, 0.33, 0.28, 0.23 and minority 0.29, 0.23, 0.21, 0.19, 0.09; V2, majority 0.97, 0.37, 0.34, 0.26, 0.24 and minority 0.30, 0.23, 0.19, 0.18, 0.08; V3, majority 0.98, 0.34, 0.33, 0.29, 0.23 and minority 0.29, 0.24, 0.20, 0.19, 0.08; V4, majority 0.94, 0.37, 0.30, 0.28, 0.24 and minority 0.31, 0.25, 0.22, 0.20, 0.08.", "The electrons with a U may settle in several states, and this is the lowest that a search found in this cell.", "The band gap is indirect, from a point near k = (0.35, 0.54, 0.18) to a point near k = (0.34, −0.17, 0.22). Both edges of the gap belong to the majority spin. The least direct gap within one spin lies at a point near k = (0.25, −0.29, 0.13). Here k is in the reciprocal axes of the conventional cell."]}, "run_times": {"relaxation_and_ground_state": ["The learned potential PET-OMat, first guess at the structure, which DFT may not use (19 atoms): 12 s on 4 vCPUs (AMD EPYC).", "r²SCAN+U single point, 44 runs (spin-polarised): from 10 s (19 atoms, 48 k-points) to 2.2 min (38 atoms, 128 k-points) on 16 vCPUs (AMD EPYC), summing to 18 min.", "r²SCAN+U single point, 3 runs (19 atoms, light settings): from 17 s (48 k-points) to 25 s (32 k-points, spin-polarised) on 4 vCPUs (AMD EPYC), summing to 63 s.", "r²SCAN+U search for the lowest filling of the orbitals, 2 runs (19 atoms, 18 k-points, spin-polarised, light settings): 21 to 24 s each on 4 vCPUs (AMD EPYC).", "r²SCAN+U relaxation, 4 runs (spin-polarised): from 32 s (19 atoms, 48 k-points, 8 steps) to 3.3 min (38 atoms, 128 k-points, 7 steps) on 16 vCPUs (AMD EPYC), summing to 6.6 min.", "r²SCAN+U single point with band energies, 3 runs (19 atoms, 256 k-points, spin-polarised): from 47 s (bands at 30 k-points) to 73 s (bands at 172 k-points) on 16 vCPUs (AMD EPYC), summing to 3.0 min.", "Together these used 7.6 vCPU-hours."]}}